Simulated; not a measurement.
{"title": "Diffusion of Al through TiSi, by Si vacancies", "series": ["Al in silicides, on a non-metal's site", "Guests in TiSi, on the Si site"], "method": "Plane-wave PAW DFT in our DFT code, in a neutral periodic cell of the ideal crystal, of fixed size, at 0 K, with no zero-point energy or spin–orbit coupling. The learned potential PET-MAD-S 1.6 proposed starting structures, and gives none of the values. r²SCAN relaxed them with quicker settings: a 2×2×2 k-mesh, a smearing of 0.2 eV, coarser grids, larger cores for a host's late metals, and plane waves that fade out around 390 eV. r²SCAN's energies are single points at those structures, on a 6×6×5 mesh (interpolated from a coarser one) with that cutoff at 390 eV and a search for lower electronic and magnetic states, and are extrapolated from a smearing of 0.1 eV to none. PBEsol, RPBE and optB86b-vdW gave single points on the coarse mesh, with spin only where r²SCAN has moments and with those structures stretched to each one's own lattice, and take r²SCAN's correction for the mesh.", "search": "The potential found 25 forms and tried 94 paths between them. r²SCAN then made 17 relaxations, screened the saddles that could matter by single points, and made 8 climbing-image elastic bands, from bent starts. No saddle's vibrations were calculated. The search allows one vacancy, within 5.0 Å of the guest, and at most one host atom on a wrong site, so it leaves out clusters of vacancies. This is diffusion through the perfect lattice, while in a real film grain boundaries are often much faster.", "definitions": "The migration barrier is the highest saddle of the lowest path found on which the guest can travel without end, over the defect's lowest form. The pair has to travel as a whole, so the vacancy must also get round the guest, or leave it and come back. A binding energy is positive where the two attract. The activation energies are the highest saddle over the lone guest on its site, with and without the cost of making the vacancy, and hold at low temperature while few guests are paired. But where a vacancy costs less than the binding energy, most guests on these sites are paired in equilibrium, so the one with equilibrium vacancies counts from the pair, and equals the migration barrier. Clusters aren't allowed for. A guest that prefers another sort of site has to pay that difference too. A removed host atom goes to a reservoir at either of two limits. Each is where the host meets that pure element (hexagonal close-packed Ti; diamond-cubic Si) or, if that comes first, where the other element's vacancies cost nothing. Each method has its own limits, which are named as in r²SCAN. These are outer bounds, which ignore antisites, the host's other compounds and any that the guest would form. A relaxation volume is by how much the defect would swell the crystal at a fixed shape (which the bulk modulus also assumes), and directions are on the conventional cell's three axes.", "known_errors": "Against measurements, the main method's activation energies with equilibrium vacancies, taken at a pure element's chemical potential or midway between the two and not at these records' narrower limits, were 51% off on average (2.25 eV, and at worst 101% too high, for Mo in MoSi₂) for 10 cases in TiC, ZrC, NbC, NiAl, MoSi₂, TiSi₂, CoSi₂ and TiN, and 9 were too high. That misses our mark for the values. The other functionals erred alike. The cell's size and the search's limits explain a part. The rest, which wasn't tested, is probably that real samples are off stoichiometry, and diffuse by clusters of defects or along boundaries. So diffusion in a real film may be many decades faster. The barrier wasn't checked apart from the other terms. In tests, a final mesh 1.6 times as dense moved 9 barriers by 0.01 eV on average (0.4% of their size, and 0.03 eV at most), and 21 vacancies' formation energies by 0.03 eV on average (1.4% of their size, and 0.13 eV at most). Cells of twice the size moved 14 barriers by 0.09 eV on average (3.0% of their size, and 0.39 eV at most), and 12 vacancies' formation energies by 0.07 eV on average (2.3% of their size, and 0.29 eV at most). VASP in our DFT code's place moved 7 barriers by 0.01 eV on average (0.3% of their size, and 0.02 eV at most), and 4 vacancies' formation energies by 0.01 eV on average (0.3% of their size, and 0.02 eV at most). The search can miss a lower path or form. Of 53 routes that a test searched again, twice as hard and with other potentials, 4 ended with a saddle or a resting form over 0.1 eV lower, and 2 with one that much higher, by up to 23% of the barrier. Binding energies are less sure in proportion. The denser mesh moved 7 of them by 0.03 eV on average (9% of their size, and 0.06 eV at most), and the larger cells moved 10 by 0.04 eV (10%, and 0.14 eV at most).", "host": {"name": "TiSi", "structure": "FeB type", "space_group": "Pnma (62)", "r²SCAN lattice constants, Å": [6.507, 3.631, 4.99], "r²SCAN bulk modulus, GPa": 155, "supercell": "96 sites, at least 11.91 Å from their images", "formation energy, eV per atom": {"r²SCAN": -0.81, "PBEsol": -0.85, "RPBE": -0.74, "optB86b-vdW": -0.77}, "r²SCAN mean Bader charges, e": {"Ti": 1.26, "Si": -1.26}, "r²SCAN chemical potentials, in eV from the pure elements'": {"Ti-rich": {"Ti": 0.0, "Si": -1.61}, "Si-rich": {"Ti": -1.61, "Si": 0.0}}}, "values": {"migration barrier, eV": {"r²SCAN": 3.07, "PBEsol": 2.9, "RPBE": 2.78, "optB86b-vdW": 2.82}, "vacancy's formation energy, eV": {"against pure Si": {"r²SCAN": 2.82, "PBEsol": 3.01, "RPBE": 2.55, "optB86b-vdW": 2.8}, "Ti-rich": {"r²SCAN": 1.21, "PBEsol": 1.3, "RPBE": 1.07, "optB86b-vdW": 1.25}, "Si-rich": {"r²SCAN": 2.82, "PBEsol": 3.01, "RPBE": 2.55, "optB86b-vdW": 2.8}}, "activation energy with equilibrium vacancies, eV": {"Ti-rich": {"r²SCAN": 4.3, "PBEsol": 4.22, "RPBE": 3.87, "optB86b-vdW": 4.08}, "Si-rich": {"r²SCAN": 5.91, "PBEsol": 5.93, "RPBE": 5.35, "optB86b-vdW": 5.63}}, "binding energy of the lowest pair, eV": {"r²SCAN": -0.02, "PBEsol": -0.02, "RPBE": -0.02, "optB86b-vdW": -0.02}, "activation energy at a fixed concentration of vacancies, eV": {"r²SCAN": 3.09, "PBEsol": 2.92, "RPBE": 2.79, "optB86b-vdW": 2.83}, "r²SCAN binding energy of a pair 4.99 Å apart, eV": -0.02, "the path's highest hop that moves the guest": {"in which": "the guest moves 3.32 Å", "its top over the lowest pair, eV": {"r²SCAN": 3.07, "PBEsol": 2.85, "RPBE": 2.78, "optB86b-vdW": 2.82}}, "directions": "That barrier is for travel along [1 0 0] or any equivalent. A vacancy that goes further than 5.0 Å from the guest wasn't tried, and might open more directions at that barrier.", "migration barrier in all three dimensions (an upper bound), eV": {"r²SCAN": 3.15, "PBEsol": 3.04, "RPBE": 2.88, "optB86b-vdW": 2.93}, "agreement": "r²SCAN, PBEsol, RPBE and optB86b-vdW put the migration barrier from 2.78 to 3.07 eV, a spread of 9% of r²SCAN's value."}, "rates": {"about": "Each is log₁₀ of a rate in s⁻¹, as ν exp(−E/kT) with that functional's energy. ν is 6.9 THz, the frequency in a sine-shaped well of the limiting hop's r²SCAN height, length and mass. That leaves out the entropy and the number of equivalent hops, which can add two or more decades, and an error of 0.1 eV is 0.75 decades at 400 °C.", "one pair's passages over the highest saddle": {"100 °C": {"r²SCAN": -28.6, "PBEsol": -26.4, "RPBE": -24.7, "optB86b-vdW": -25.2}, "400 °C": {"r²SCAN": -10.2, "PBEsol": -8.9, "RPBE": -8.0, "optB86b-vdW": -8.2}, "800 °C": {"r²SCAN": -1.6, "PBEsol": -0.8, "RPBE": -0.2, "optB86b-vdW": -0.4}}}, "the lowest form, in r²SCAN": {"form": "The guest is on a site of Si, 0.07 Å from its centre. Empty site: Si (4.9 Å from the guest).", "guest's nearest atoms' distances, Å": {"Si": [2.42, 2.42], "Ti": [2.62, 2.62, 2.62, 2.63, 2.63, 2.8, 2.84]}, "guest's Bader charge, e": 0.28, "guest's Bader volume, Å³": 13.8, "guest's moment, μB": 0.0, "relaxation volume, Å³": 0.5, "atoms around the guest (x y z from it, Å)": "Si -0.58 1.81 1.50; Si -0.58 -1.81 1.50; Ti -1.46 1.87 -1.11; Ti 0.88 0.00 -2.47; Ti -1.46 -1.87 -1.11; Ti 1.84 1.87 0.17; Ti 1.84 -1.87 0.17; Ti 0.84 0.00 2.68; Ti -2.43 0.00 1.46; Si 3.20 0.00 -0.98; Si -3.23 0.00 -0.97"}, "the highest saddle, in r²SCAN": {"on a hop in which": "the guest moves 3.32 Å", "guest's nearest atoms' distances, Å": {"Ti": [2.37, 2.37, 2.53, 2.84, 2.95], "Si": [2.81, 2.82]}, "guest's Bader charge, e": -0.02, "guest's Bader volume, Å³": 17.1, "guest's moment, μB": 0.02, "relaxation volume, Å³": 6.4, "atoms around the guest (x y z from it, Å)": "Ti 0.17 2.31 0.49; Ti 0.17 -2.31 0.49; Ti -0.94 0.00 -2.35; Si 0.97 1.69 -2.03; Si 0.97 -1.70 -2.03; Ti 2.33 0.00 1.63; Ti -0.82 0.00 2.83; Si -2.21 1.74 1.59; Si -2.21 -1.74 1.59; Si 0.97 1.84 2.81; Si 0.97 -1.84 2.81"}, "path": {"about": "Energies here are r²SCAN's with the quicker settings, over form A, which is the lowest with the final ones. These hops can be repeated without end, and each round advances the guest by 3.25 Å along [1 0 0] on average.", "forms": {"A": {"energy, eV": 0.0, "form": "The guest is on a site of Si, 0.07 Å from its centre. Empty site: Si (4.9 Å from the guest)."}, "B": {"energy, eV": 0.02, "form": "The guest is on a site of Si, 0.06 Å from its centre. Empty site: Si (4.0 Å from the guest)."}, "C": {"energy, eV": 0.05, "form": "The guest is on a site of Si, 0.05 Å from its centre. Empty site: Si (4.9 Å from the guest)."}, "D": {"energy, eV": 0.14, "form": "The guest is on a site of Si, 0.05 Å from its centre. Empty site: Si (3.4 Å from the guest)."}, "E": {"energy, eV": 0.14, "form": "The guest is on a site of Si, 0.07 Å from its centre. Empty site: Si (3.4 Å from the guest)."}, "F": {"energy, eV": 0.03, "form": "The guest is on a site of Si, 0.06 Å from its centre. Empty site: Si (4.0 Å from the guest)."}}, "hops": [{"from": "A", "to": "B", "in which": "an atom of Si moves 2.17 Å", "top, eV": 0.86}, {"from": "B", "to": "C", "in which": "an atom of Si moves 3.32 Å", "top, eV": 3.0}, {"from": "C", "to": "D", "in which": "an atom of Si moves 2.17 Å", "top, eV": 0.94}, {"from": "D", "to": "E", "in which": "the guest moves 3.32 Å", "top, eV": 3.05}, {"from": "E", "to": "F", "in which": "an atom of Si moves 2.16 Å", "top, eV": 0.89}, {"from": "F", "to": "B", "in which": "an atom of Si moves 3.33 Å", "top, eV": 2.93}, {"from": "B", "to": "A", "in which": "an atom of Si moves 2.17 Å", "top, eV": 0.86}]}, "run_times": ["r²SCAN relaxation of the perfect supercell, in our DFT code (96 atoms): 67 s on 16 vCPUs (AMD EPYC).", "r²SCAN single points at the full cutoff, on the fine mesh with a search for lower electronic states, and on the coarse mesh, in our DFT code, 9 runs (95 to 96 atoms): 22 to 41 s each on one H100.", "single points in PBEsol, RPBE, optB86b-vdW, in our DFT code, 4 runs (95 to 96 atoms): 13 to 107 s each on one H100.", "relaxations of a reference crystal or molecule in each functional, in our DFT code, 8 runs (1 to 8 atoms): 5 to 53 s each on 8 vCPUs (AMD EPYC, Intel Xeon).", "a search for forms and paths with the learned potential PET-MAD-S 1.6, which only proposes structures (95 atoms): 739 s on 8 vCPUs (Intel Xeon).", "a stretch of the search for the lowest path, which is many r²SCAN relaxations and elastic bands, in our DFT code (95 atoms): 124 s on one H100.", "a search for single sites' forms with the learned potential PET-MAD-S 1.6, which only proposes structures, 2 runs (95 to 96 atoms): 48 to 282 s each on 4 vCPUs (Intel Xeon).", "r²SCAN relaxations of one site, in our DFT code, 2 runs (95 to 96 atoms): 48 to 70 s each on 8 vCPUs (AMD EPYC, AMD EPYC 9755)."]}